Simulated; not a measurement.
{"formula": "Cu6GaAl3", "space_group": "P2_1/m", "property": "orbital make-up of the electronic states", "method": {"name": "r²SCAN, with Löwdin's projections of the states", "program": "our DFT code", "known_error": "In our tests on 61 crystals, our DFT code and VASP agreed within 0.05 eV on a centre and 1 point on a share nine times in ten, but another choice of orbitals often changes a share by 10 to 60% of itself, and typically moves a centre by 0.1 eV, or by 0.3 for an early metal's d and 0.7 for a metal's p."}, "notes": ["Our DFT code projects the states on free atoms' orbitals, made orthogonal by Löwdin's method, and our own script averages over energy, so counts and shares are approximate.", "A shell's centre is the mean energy of the middle 80% of its filled states, over all its element's atoms, and its marks are the means around their 10% and 90% points. Its count includes its share of the bonds, so a formally empty shell has one too.", "Energies are from the Fermi level, and states are counted down to −12 eV, or −17 for Ga 4s, Ga 4p and Al 3p. A shell may have gaps between its marks, so its centre is a mean and needn't be a level. Weight in a distant band can pull a mark far out, and the centre too.", "Densities of states are of both spins, and are converged to about 5%, except beside narrow peaks and in dips. Those at the Fermi level are averaged over about 0.1 eV, so beside a steep edge they take in its tail.", "The rest of the states lies in shells that aren't named, such as most elements' outer s, or in no orbital, as between the atoms. Most metals' empty p shells aren't projected on, so their neighbours' counts and shares take in part of that weight."], "structure": {"cell": {"a": 7.008, "b": 4.202, "c": 9.337, "beta": 113.16}, "sites": [["Cu", "2e", 0.0699, 0.25, 0.3783], ["Cu", "2e", 0.2618, 0.25, 0.9715], ["Cu", "2e", 0.3642, 0.25, 0.272], ["Cu", "2e", 0.4612, 0.25, 0.5691], ["Cu", "2e", 0.6636, 0.25, 0.1701], ["Cu", "2e", 0.8626, 0.25, 0.7683], ["Ga", "2e", 0.5689, 0.25, 0.868], ["Al", "2e", 0.1578, 0.25, 0.6786], ["Al", "2e", 0.7476, 0.25, 0.4714], ["Al", "2e", 0.9728, 0.25, 0.0854]], "relaxed_in": "r²SCAN", "starting_structure": "a calculated one from the Alexandria database"}, "values": {"filled_shells": {"Cu 3d": {"electrons_per_atom": 9.7, "centre_eV": -3.79, "lower_mark_eV": -5.1, "upper_mark_eV": -2.6}, "Ga 4s": {"electrons_per_atom": 1.2, "centre_eV": -7.32, "lower_mark_eV": -10.4, "upper_mark_eV": -1.7}, "Ga 4p": {"electrons_per_atom": 2.8, "centre_eV": -4.11, "lower_mark_eV": -8.2, "upper_mark_eV": -0.8}, "Al 3p": {"electrons_per_atom": 2.6, "centre_eV": -4.45, "lower_mark_eV": -8.6, "upper_mark_eV": -0.9}}, "states_at_the_fermi_level_per_eV_per_atom": 0.23, "mean_states_per_eV_per_atom_in_ranges_from_the_fermi_level": {"−1.5 to 0 eV": 0.3, "−0.3 to 0 eV": 0.24, "0 to 0.3 eV": 0.22, "0 to 1.5 eV": 0.2}, "shares_at_the_fermi_level_percent": {"Al 3p": 34, "Cu 3d": 20, "Ga 4p": 14, "Ga 4s": 3, "the rest": 30}, "states_at_the_fermi_level_per_eV_per_atom_of_its_element": {"Cu 3d": 0.076, "Ga 4s": 0.066, "Ga 4p": 0.31, "Al 3p": 0.26}}, "ground_state": {"method": "r²SCAN", "program": "our DFT code", "energy_above_hull_meV_per_atom": 26, "magnetic_order": "none"}, "notes_on_the_results": {"notes": ["Within 1.5 eV of the Fermi level the density of states, per eV and atom and averaged over about 0.1 eV, is highest (0.37) at −1.45 eV. Within 1.5 eV of the Fermi level it is lowest (0.14) at +0.90 eV."]}, "run_times": {"this_property": ["Our DFT code, r²SCAN single point with density of states (20 atoms, 216 k-points, 1,280-point k-mesh for the density of states): 2.2 min on 16 vCPUs (Intel Xeon)."]}}